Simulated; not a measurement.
{"formula": "Ba3SnO", "space_group": "Pm-3m", "property": "barrier to an atom's migration", "of": {"atom": "O", "mechanism": "interstitial", "path": "the easiest"}, "method": {"name": "r²SCAN+rVV10 in a supercell, on paths from nudged elastic bands in the learned potential PET-MAD", "program": "The DFT code, with UPET 0.3.1 and ASE 3.30 for the paths"}, "notes": ["The barrier is the least energy, above the lowest form of one isolated interstitial, at which the hops that were found join into an endless path. The energy to make the interstitial, its binding to other defects, and zero-point motion are left out.", "The potential's own values, the hops' lengths and the size corrections come from structures that the learned potential PET-MAD relaxed and DFT didn't. The potential was trained on r²SCAN.", "Each energy has its own size correction, for the strain between the defect and its periodic copies, which the potential finds in a cell of 320 atoms.", "Fixed settings of the search for hops, unless a run says otherwise: BFGS relaxes the defect's forms to 0.015 eV/Å or for 150 steps, whichever comes first. A band starts with 5 to 9 images between its ends, and has springs of 1 eV/Å² and the improved tangent. FIRE moves it to 0.3 eV/Å or for 25 steps, and then, with its top image climbing and looser limits for the others, to 0.04 eV/Å or for 80 steps. A band that passes a resting place is split there. A top image that hasn't settled is then moved on its own, by BFGS. A hop is given up if its ends relax to other places, if over 0.12 eV/Å is left on its top image, or if an atom jumps over 2.2 Å between images. In a larger cell BFGS relaxes each form and saddle to 0.01 eV/Å or for 110 steps, with a saddle kept from moving along its band. Any band still running 120 minutes into the search is stopped, and so is any relaxation at 180 minutes.", "Fixed settings of DFT's correction of a hop: it takes up to 10 quasi-Newton steps, which start from the potential's force constants and move no atom over 0.2 Å. They end once the next is predicted to change the energy by under 0.02 eV, or 0.06 after the last that is allowed, and that change is added. A saddle whose first forces reach 0.15 eV/Å (rms) is also tested by a step off it, if any step is left.", "The values leave out spin–orbit coupling."], "caution": "Some of these results are doubtful; see the notes after them.", "values": {"barrier_eV": 0.7, "path_crosses_the_crystal": "in all three directions", "hops_calculated_in_DFT": [{"between": "form B and form B", "length_Å": 1.54, "direction": "along ⟨100⟩", "saddle_above_the_lowest_form_eV": 0.7}], "energy_above_the_lowest_form_eV": {"form A": 0.0, "form B": 0.18}, "neighbours_of_the_moving_atom": {"at_the_limiting_saddle": "4 Ba at 2.55 to 2.62 Å and 2 Sn at 2.85 Å", "nearest_other_atom_there": "O at 3.86 Å", "nearest_Ba_there_had_they_not_moved": "2.72 Å"}, "size_correction_in_the_barrier_eV": 0.0, "by_the_learned_potential_alone": {"barrier_eV": 0.72, "energies_along_the_limiting_hop_without_size_correction_eV": [0.17, 0.21, 0.39, 0.72, 0.36, 0.23, 0.19], "limiting_hop_bows_by_Å": 0.0}}, "structure": {"cell": {"a": 5.436}, "sites": [["Ba", "3c", 0, 0.5, 0.5], ["Sn", "1a", 0, 0, 0], ["O", "1b", 0.5, 0.5, 0.5]], "relaxed_in": "r²SCAN+rVV10", "starting_structure": "a measured one from the Crystallography Open Database"}, "ground_state": {"method": "r²SCAN+rVV10", "program": "dft", "energy_above_hull_meV_per_atom": 0, "magnetic_order": "none"}, "notes_on_the_results": {"notes": ["The supercell has 80 atoms and repeats every 15.4 Å, with the crystal's lattice held. The interstitial is neutral, since the crystal comes out as a metal. If the real one has a gap, its interstitial may be charged, and have another barrier.", "In PET-MAD the perfect supercell is slightly unstable: relaxed from small random shifts, its atoms end up to 0.25 Å from their sites, and its energy falls by 1.5 meV per atom, or 0.12 eV in all. The hops are those of the distorted supercell, with one of each kind standing for the rest, though sites that should be alike differ by 0.02 eV.", "As the potential relaxes it, without DFT, the interstitial can rest in several forms. Form A is at (0.00, 0.23, 0.23), with 1 Sn at 2.12 Å and 5 Ba at 2.56 to 2.89 Å. Form B, which is 0.11 eV higher, is at (0.00, 0.00, 0.36), with 1 Sn at 2.12 Å and 4 Ba at 2.60 to 2.73 Å.", "The path also needs 1 other kind of hop, with a lower saddle, which this calculation left to the potential.", "On the potential's interstitial and saddle, r²SCAN+rVV10 found forces of 0.05 eV/Å (rms). Relaxing them in r²SCAN+rVV10 moved atoms by up to 0.12 Å. That took 1 step for the interstitial and 1 step for the saddle.", "In the supercell the potential has 0.72 eV for the saddle that limits its own easiest path, and on the same structures, with no atom moved, a second potential, PET-OMat, has 0.70 eV.", "The search follows a limited number of forms and hops, and can miss a lower path. Of 3 candidate hops, 2 were followed to a saddle.", "The remaining notes are on the crystal's structure and ground state.", "The ground state's bands, in r²SCAN+rVV10, touch or overlap only slightly, and that functional can close a real gap."]}, "run_times": {"this_property": ["The learned potential PET-MAD, relaxations and nudged elastic bands for an interstitial's hops (81 atoms, at least 2 paths, minima and saddles relaxed again with 321 atoms): 5.6 min on 16 vCPUs (Intel Xeon).", "The learned potential PET-MAD, finite-difference Hessian to precondition DFT's steps, 3 runs (81 atoms): 44 to 49 s each on 4 vCPUs (Intel Xeon), summing to 2.4 min.", "r²SCAN+rVV10 single point, 6 runs (81 atoms, 3×3×3 k-mesh): 95 s to 2.6 min each on 16 vCPUs (AMD EPYC), summing to 12 min.", "Together these used 4.9 vCPU-hours."]}}